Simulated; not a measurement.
{"formula": "BiGaTeO6", "space_group": "P312", "property": "point defect", "of": {"defect": "Sn on Bi's site"}, "method": {"name": "HSE06 supercell at one k-point, with the atoms held where r²SCAN left them after a search in PBEsol, and corrected for its size", "program": "VASP 6.6.1, with our DFT code for the band gap and the permittivities, and pydefect 0.10.1 for the correction", "known_error": "Twenty donors' levels were 0.13 eV from measured ones on average, but the eight deeper than 0.1 eV were 0.3 off and the worst 1.2."}, "notes": ["Charges from +1 to −1 were calculated, in a supercell of 72 atoms whose images lie 10.0 Å apart. There, at one mean-value k-point, away from Γ, VASP relaxed nine defect structures with PBEsol, and then, with r²SCAN, the best at each charge that the defect held. A relaxation stops, often at its first step in the second functional, once it is predicted to gain under 4 meV more in the first or 8 meV in the second, and that gain is counted. One that runs out of steps may have up to 50 meV left. The size correction (after Kumagai and Oba) uses a static permittivity of 22 to 29 by axis.", "Only the nearest neighbours are listed, so longer bonds may be left out.", "In such a compound of Bi, HSE06's gap may be too wide as well as too narrow, and the levels' depths err with it.", "The remaining notes are on the crystal's structure and ground state.", "With spin–orbit coupling a gap in r²SCAN is usually too narrow, so it needn't be nearer the real one than the gap without."], "structure": {"cell": {"a": 5.163, "c": 5.01}, "sites": [["Bi", "1a", 0, 0, 0], ["Ga", "1d", "1/3", "2/3", 0.5], ["Te", "1f", "2/3", "1/3", 0.5], ["O", "6l", 0.3741, 0.0073, 0.2854]], "relaxed_in": "r²SCAN", "starting_structure": "a calculated one from the Open Quantum Materials Database"}, "values": {"host_band_gap_eV": 3.58, "stable_charges": [1, -1], "transition_levels": [{"charges": "+1/-1", "above_valence_band_eV": 1.96, "below_conduction_band_eV": 1.63}]}, "ground_state": {"method": "r²SCAN", "program": "our DFT code", "energy_above_hull_meV_per_atom": 0, "magnetic_order": "none"}, "notes_on_the_results": {"notes": ["VASP then ran HSE06 on three of the defect's structures and on the perfect cell, with the atoms held. Those are the states that were stable in r²SCAN or might become so, and the hybrid hasn't tested any other charge. The valence-band top is the perfect cell's highest level, moved by r²SCAN's step from its k-point to the true top, and the gap of 3.6 eV is HSE06's by our DFT code. These values leave out spin–orbit coupling, which narrows the ground state's gap by 0.53 eV.", "As the Fermi level rises through the gap, the defect's charge goes from +1 to −1. (+1/−1) lies 1.96 eV above the valence-band top and 1.63 eV below the conduction-band bottom. It takes more than one electron at once (negative U), and there the charge 0 lies 0.10 eV higher.", "Counting from the valence-band top, the study from r²SCAN's energies, in the same gap, has (+1/−1) at 2.03 eV.", "At a charge of −1, it has 6 O at 2.43 Å, where Bi had 6 O at 2.39 Å. At a charge of +1, it has 6 O at 2.21 Å, where Bi had 6 O at 2.39 Å.", "The remaining notes are on the crystal's structure and ground state.", "Without spin–orbit coupling, a wide gap in r²SCAN of an oxide of Bi is typically within about 10% of the measured edge of absorption."]}, "run_times": {"this_property": ["Our DFT code, r²SCAN single point (9 atoms, 96 k-points): 7 s on 4 vCPUs (AMD EPYC).", "Our DFT code, HSE06 single point with band energies (9 atoms, 96 k-points, bands at 3 k-points): 39 s on 16 vCPUs (AMD EPYC).", "Our DFT code, r²SCAN single point with band energies (9 atoms, 6×6×6 k-mesh, bands at 4 k-points): 10 s on 4 vCPUs (AMD EPYC).", "Our DFT code, r²SCAN DFPT Γ-point phonons, permittivity and Born charges with their ground state (9 atoms, 96 k-points, further k-points of its own for the field's response): 17 s on 16 vCPUs (AMD EPYC).", "pydefect, finite-size charge corrections, 10 runs: 2 to 4 s each on 4 vCPUs, summing to 26 s.", "Its runs, timed or not, include those on the perfect crystal, and the semilocal search for the defect's structures."]}}